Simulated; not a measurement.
{"material": "amorphous Ti₈₈La₁₂ oxide", "nominal_atomic_percent": {"La": 4.08, "O": 65.99, "Ti": 29.93}, "how_its_cells_were_made": "The learned potential PET-MAD-S 1.6 cooled 6 melts of about 100 atoms (starting temperature 2800 to 3300 K) at 61 to 73 K/ps, with its pressure corrected to DFT's, to 45% of their starting temperature, and then to 300 K in a few ps. VASP, in r²SCAN+rVV10 without spin, then relaxed each glass's atoms and volume at 0 K. Springs kept the hot anions from pairing. So fast a quench leaves more disorder than a real glass has, and the composition may really crystallise or unmix.", "cell": "Number 5 of 5. One cell's values scatter about the glass's.", "atoms_in_the_cell": {"La": 4, "O": 66, "Ti": 30}, "structure": {"method": "A learned potential's quench, last relaxed in r²SCAN+rVV10 by our DFT code.", "cubic_cell_side_angstrom": 10.705, "positions_angstrom": {"La": [[7.44, 8.96, 6.34], [2.13, 10.38, 6.36], [10.25, 0.52, 3.28], [1.89, 1.02, 10.19]], "O": [[2.67, 8.42, 8.06], [10.14, 3.49, 3.8], [8.87, 5.23, 8.55], [0.71, 8.2, 6.18], [5.25, 7.49, 3.56], [4.75, 6.31, 8.63], [2.09, 3.43, 0.95], [3.48, 5.42, 0.81], [1.69, 4.41, 4.59], [5.87, 1.98, 8.67], [6.58, 4.17, 6.62], [6.08, 0.02, 6.76], [9.99, 6.61, 0.17], [8.35, 8.79, 9.87], [0.66, 5.25, 1.86], [3.43, 9.94, 10.51], [7.75, 6.41, 5.18], [3.95, 8.82, 5.74], [9.57, 0.24, 10.35], [6.61, 9.19, 1.37], [1.36, 10.59, 1.61], [7.39, 7.1, 8.06], [10.27, 6.39, 4.07], [3.77, 9.01, 2.36], [0.06, 1.05, 5.54], [6.0, 10.61, 10.13], [5.58, 6.85, 6.05], [1.57, 2.09, 3.45], [0.56, 5.48, 7.3], [5.63, 5.63, 2.22], [5.36, 8.75, 8.28], [5.86, 3.72, 0.48], [10.48, 2.22, 1.32], [0.55, 0.33, 8.21], [8.48, 3.95, 0.49], [7.74, 1.5, 3.83], [4.72, 7.8, 0.26], [8.53, 10.39, 2.03], [7.17, 6.37, 10.55], [8.98, 10.33, 7.58], [0.99, 9.28, 9.99], [9.25, 9.23, 4.71], [1.32, 9.45, 4.03], [2.78, 6.75, 3.33], [6.34, 9.77, 4.26], [2.81, 6.43, 6.48], [2.16, 7.53, 1.01], [2.61, 2.17, 5.78], [8.42, 5.84, 2.4], [10.62, 8.28, 2.41], [0.71, 4.24, 9.76], [4.03, 2.03, 0.09], [8.26, 1.95, 6.37], [0.36, 2.9, 7.05], [1.86, 6.55, 9.43], [7.23, 4.2, 4.03], [7.56, 1.49, 0.46], [5.34, 0.59, 2.06], [9.13, 4.55, 6.08], [3.62, 0.19, 4.25], [5.34, 2.14, 5.07], [9.45, 2.48, 8.88], [4.54, 4.93, 4.69], [10.19, 7.81, 8.41], [4.04, 3.1, 2.83], [3.47, 0.51, 8.09]], "Ti": [[7.85, 10.19, 0.26], [5.85, 1.98, 10.39], [1.75, 9.02, 2.24], [1.24, 7.08, 7.58], [0.81, 3.35, 2.35], [4.13, 6.94, 1.96], [10.42, 4.18, 8.27], [4.95, 9.84, 0.94], [7.69, 5.48, 6.92], [10.06, 6.58, 1.99], [8.9, 6.94, 9.41], [10.64, 8.19, 4.51], [7.0, 2.76, 5.27], [6.02, 5.92, 4.31], [3.72, 1.98, 4.3], [9.02, 4.97, 4.33], [9.73, 1.34, 7.17], [7.13, 5.1, 1.12], [2.51, 8.37, 9.98], [4.59, 9.27, 4.14], [4.29, 7.48, 7.13], [5.85, 7.34, 9.45], [9.13, 2.36, 10.7], [4.03, 3.61, 1.17], [5.22, 0.17, 8.24], [0.97, 2.83, 5.3], [10.08, 9.75, 9.01], [6.95, 0.19, 2.92], [1.66, 5.44, 0.21], [2.92, 5.67, 4.78]]}}, "density": {"method": "The volume that VASP's r²SCAN+rVV10 gave after the learned potential's quench.", "known_error": "It was 4% from the measured density (root mean square) in 45 oxide glasses and dense films.", "g_per_cm3": 4.13}, "thermal_conductivity": {"method": "Calculated by the harmonic theory of Allen and Feldman, in r²SCAN+rVV10 without spin, by our plane-wave PAW DFT code. That relaxed the cell's atoms again at its volume, to 0.003 eV/Å, and found its force constants by perturbation theory, at 500 eV and Γ. They were interpolated to 4×4×4 wavevectors, with the long-ranged forces of the Born charges. A mode's diffusivity sums its couplings to the others by the heat flux, and we gave that sum's delta function a Gaussian's standard deviation of 1.2 meV, which is four spacings of the lower half of the modes. The modes have Bose–Einstein statistics, and the structure is frozen at every temperature. Anharmonicity, the long free paths of sound waves, any electrons' heat and a film's interfaces are left out.", "known_error": "It usually reads low, and it failed its check on films. For about 55 bulk oxide glasses at room temperature, it gave a median 0.8 of the measured value, and 0.65 to 1.1 for eight in ten. About a quarter of those were measured as diffusivities, which we multiplied by our own heat capacities. For 19 oxide and nitride films the median was 0.8 too, but that range was 0.5 to 1.6, and it predicted the changes between one laboratory's films no better than assuming none. In–Zn and In–Ga–Zn oxides read 0.45 to 0.75, and no oxide of Hf or Zr could be checked. Other temperatures are nearly unchecked, and the cold values can be much lower still, as Si₃N₄'s was at 100 K.", "at_300_k_w_per_m_k": 1.06, "along_x_y_and_z_at_300_k_w_per_m_k": [1.1, 0.974, 1.12], "by_temperature_w_per_m_k": {"100 K": 0.484, "150 K": 0.704, "200 K": 0.865, "250 K": 0.98, "300 K": 1.06, "400 K": 1.17, "500 K": 1.23, "600 K": 1.27}}, "dielectric_response": {"method": "Perturbation theory in r²SCAN+rVV10 by our DFT code, on a shifted 2×2×2 mesh, with the ions' part from the harmonic modes at Γ. One soft mode can dominate that part in a cell.", "known_error": "These weren't themselves checked against measurements. In 356 oxide cells both constants were a median 2% above those of a method in VASP, whose static constant erred by about 25% against measured oxides. That one was 1.6 to 1.8 times too high for five of nine films with much La or Zr, and only 0.4 to 0.6 of the four highest measured constants, those of Nb₂O₅, SrTa₂O₆, LaLuO₃ and a bismuth borate.", "electronic_dielectric_constant": 5.09, "static_dielectric_constant": 26.1, "mean_born_charges_e": {"La": 4.52, "O": -2.58, "Ti": 5.08}}, "notes_on_the_results": {"remarks": ["One melt gave no relaxation. The relaxation stalled."]}, "run_times": ["r²SCAN+rVV10 relaxation, perturbation theory with a field and Allen–Feldman sums in our DFT code (100 atoms): 684 s on 16 vCPUs (AMD EPYC)."]}